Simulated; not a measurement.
{"formula": "PtAg2Ga8", "space_group": "C2/m", "property": "plasma frequency and Fermi velocity", "method": {"name": "r²SCAN", "program": "The DFT code and BoltzTraP2 26.3.1", "known_error": "In our tests on 28 metals, its plasma frequencies missed the measured ones by 13% in the median and were mostly too high, most of all in the magnets Fe and FeSn, at 1.7 and 2.6 times the measured."}, "notes": ["BoltzTraP2 interpolated the bands from 6233 irreducible k-points. The sums over the Fermi surface are at 300 K, without spin–orbit coupling. The plasma frequency is Drude's, unscreened. All electrons are taken to have one mean free path λ, which isn't calculated. Correlations that make electrons heavier are left out."], "structure": {"cell": {"a": 17.028, "b": 4.353, "c": 5.329, "beta": 95.12}, "sites": [["Pt", "2a", 0, 0, 0], ["Ag", "4i", 0.3227, 0, 0.4492], ["Ga", "4i", 0.1316, 0, 0.8033], ["Ga", "4i", 0.122, 0, 0.3081], ["Ga", "4i", 0.2926, 0, 0.9303], ["Ga", "4i", 0.5055, 0, 0.7359]], "relaxed_in": "r²SCAN", "starting_structure": "a calculated one from the Alexandria database"}, "values": {"plasma_frequency_eV": 5.25, "rms_fermi_velocity_1e5_m_per_s": 8.29, "resistivity_times_mean_free_path_1e-16_ohm_m2": 15.7, "lowest_plasma_frequency_eV": 4.56, "highest_plasma_frequency_eV": 5.98, "resistivity_times_mean_free_path_along_best_axis_1e-16_ohm_m2": 12.9, "resistivity_times_mean_free_path_along_worst_axis_1e-16_ohm_m2": 20.0}, "ground_state": {"method": "r²SCAN", "program": "dft", "energy_above_hull_meV_per_atom": 71, "magnetic_order": "none"}, "notes_on_the_results": {"notes": ["The plasma frequency is 5.98 eV along b, 5.11 at 19° from the normal to the ab plane and 4.56 at 19° from a, with a root mean square of 5.25. On their own k-mesh, these sums have 0.27 states per eV and atom at the Fermi level.", "The resistivity times λ is 12.9 × 10⁻¹⁶ Ω m² along b, 15.7 at 7° from the normal to the ab plane and 20.0 at 7° from a, with a harmonic mean of 15.7."]}, "run_times": {"this_property": ["r²SCAN single point with band energies, 14 runs (11 atoms, 240 k-points): from 11 s (bands at 112 k-points) to 41 s (bands at 1,060 k-points) on 16 vCPUs (AMD EPYC), summing to 6.8 min.", "BoltzTraP2, band interpolation and Boltzmann transport, 4 runs (11 atoms): from 7 s (6 bands, 112 irreducible k-points) to 24 s (7 bands, 2,119 irreducible k-points) on 4 vCPUs (Intel Xeon), summing to 53 s.", "BoltzTraP2, band interpolation and Boltzmann transport (11 atoms, 7 bands, 6,233 irreducible k-points): 2.1 min on 32 vCPUs (AMD EPYC).", "Together these used 3.0 vCPU-hours."]}}